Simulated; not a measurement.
{"formula": "Co2Ni5Cu2", "space_group": "C2/m", "property": "magnetocrystalline anisotropy and orbital moments", "method": {"name": "r²SCAN with spin–orbit coupling, in the projected form, by second variation, summed by tetrahedra, without the spins' canting", "program": "dft", "known_error": "On 20 ferromagnetic metals in our tests, given their measured structures and orders, it had the measured easy direction for 16 and the anisotropy constant within a factor of two for 10, but another order can reverse its sign. r²SCAN has no unique form for spins that can tilt. On 60 random magnets with small cells, in the DFT code but with smearing, older PAW data and coarser k-meshes, the spin–orbit part in its multicollinear form, which we trust less, differed from the projected form's by a median of 21%, and had the other sign for 6."}, "notes": ["The anisotropy field is 2K/M, the magnetic hardness is √(K/μ₀M²), and the bound on the energy product is for a coercivity as large as that field.", "The anisotropy is for 0 K, and includes the dipolar energy. We haven't tested the orbital moments against measurements.", "An element's sites are numbered as they come in the structure.", "The remaining notes are on the crystal's structure and ground state.", "r²SCAN puts the magnetic metals Cr, Fe and Co too low in energy beside many of their compounds, so one that has been made can seem unstable, most of all where that element is among its competing phases.", "r²SCAN can give a metal moments that are too large, or that the real one lacks, and can choose the wrong order."], "values": {"anisotropy_constant_MJ_per_m3": 0.63, "anisotropy_energy_meV_per_magnetic_atom": 0.054, "easy_axis": "[1 0 −0.03]", "hard_axis": "[103]", "direction_is_clear_of_the_k_point_error": true, "anisotropy_field_T": 1.9, "magnetic_hardness_parameter": 1.07, "bound_on_the_energy_product_kJ_per_m3": 136, "spin_magnetisation_T": 0.83, "orbital_moments_μB": {"spins along [1 0 −0.03]": {"Co": 0.085, "Ni1": 0.046, "Ni2": 0.053, "Ni3": 0.05}, "spins along b": {"Co": 0.077, "Ni1": 0.039, "Ni2": 0.047, "Ni3": 0.046}}}, "structure": {"cell": {"a": 7.9, "b": 3.474, "c": 7.476, "beta": 109.34}, "sites": [["Co", "4i", 0.3301, 0, 0.1078], ["Ni", "2a", 0, 0, 0], ["Ni", "4i", 0.0054, 0, 0.6696], ["Ni", "4i", 0.3393, 0, 0.7854], ["Cu", "4i", 0.3318, 0, 0.4446]], "relaxed_in": "r²SCAN", "starting_structure": "a calculated one from the Alexandria database"}, "ground_state": {"method": "r²SCAN", "program": "dft", "energy_above_hull_meV_per_atom": 51, "magnetic_order": "ferromagnetic"}, "notes_on_the_results": {"notes": ["Spin–orbit coupling is added to the collinear state by second variation. In r²SCAN the spin moments within atomic spheres are Co 2.02, Ni1 0.79, Ni2 0.59, Ni3 0.72 μB. The magnetic atoms are taken to be those of Co, Ni1, Ni2 and Ni3.", "The easiest direction is [1 0 −0.03]. Spins along b cost 0.054 meV per magnetic atom more, and along [103], the hardest, 0.071. The barrier between the first two is K = 0.63 MJ/m³, to within about 0.02 from the k-points and how they are summed.", "In meV per magnetic atom, the energy along b less that along [1 0 −0.03] is made of +0.056 from spin–orbit coupling in second variation with smearing, +0.000 from removing the smearing and −0.002 from the dipolar fields between the atoms (without a sample's shape). Half the change in each element's spin–orbit energy is Co +0.024, Ni +0.039, Cu −0.007. That splits what two elements cause together equally between them, and would add up to the first part if second order were exact.", "Orbital moments are means over a site's atoms, projected on orthogonalised (Löwdin) atomic orbitals, in second variation, and positive where parallel to the atom's spin.", "The dipolar part is summed over the spin density of the run without spin–orbit coupling. It leaves out each atom's field on itself, taking an atom to be all the points that lie nearest to it.", "In its projected form, r²SCAN sees the spin density only along the direction that is being tested, so a tilt of the spins away from that direction has no exchange field. Symmetry lets the spins cant when they lie along some of these directions. The projected form leaves out the energy of that canting, which can exceed the whole anisotropy, and reverse its sign.", "The finest k-mesh has 4,320 points. The directions' energies are summed on it by tetrahedra, which have no smearing but converge more slowly with the k-mesh. The density, the spin and orbital moments and the elements' shares have a Gaussian smearing of 0.1 eV. The PAW data and the cutoff, of 561 eV, are the defaults of the DFT code."]}, "run_times": {"this_property": ["r²SCAN single point (9 atoms, 540 k-points, spin-polarised): 96 s on 8 vCPUs (Intel Xeon).", "NumPy and SciPy, dipolar sum over the spin density: 8 s on 8 vCPUs (Intel Xeon).", "r²SCAN single point with force-theorem magnetic anisotropy, continued from the converged state (9 atoms, 540 k-points, 4,320-point k-mesh for the non-self-consistent bands, spin-polarised): 14 min on 8 vCPUs (Intel Xeon).", "Together these used 2.1 vCPU-hours."]}}